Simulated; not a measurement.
{"formula": "Zr6Co2N", "space_group": "P2_1/c", "property": "Bader charges", "method": {"name": "r²SCAN, with Bader's analysis of the density", "program": "our DFT code", "known_error": "In our tests on over 100 crystals, our DFT code's and VASP's mean charges of an element differed by 0.01 e in the median, and by about 0.3 e at most, in perchlorates, where our DFT code's match a calculation with all the electrons."}, "notes": ["Sites are numbered by element in the order of the structure's list, and are given only where an element's atoms differ by 0.05 e or more.", "A Bader charge is not an oxidation state: in a salt it's usually smaller, and in an alloy it also counts how the atoms share the space.", "Our own script averages the atoms' charges, and gives any maximum of the density on a bond between two like atoms of a non-metal or metalloid to those atoms.", "Electrons between the atoms, as in an electride, count as an atom's unless the density has a maximum there."], "structure": {"cell": {"a": 5.805, "b": 6.263, "c": 10.528, "beta": 121.9}, "sites": [["Zr", "4e", 0.1014, 0.0318, 0.2414], ["Zr", "4e", 0.2419, 0.685, 0.0624], ["Zr", "4e", 0.3784, 0.1822, 0.0659], ["Co", "4e", 0.3146, 0.1026, 0.7559], ["N", "2a", 0, 0, 0]], "relaxed_in": "r²SCAN", "starting_structure": "a calculated one from the Alexandria database"}, "values": {"mean_charges_e": {"Zr": 1.06, "Co": -2.23, "N": -1.93}, "charges_of_unlike_sites_e": {"Zr1": 1.13, "Zr2": 0.95, "Zr3": 1.12}, "mean_basin_volumes_Å3": {"Zr": 17.5, "Co": 22.5, "N": 12.3}}, "ground_state": {"method": "r²SCAN", "program": "our DFT code", "energy_above_hull_meV_per_atom": 39, "magnetic_order": "none"}, "run_times": {"this_property": ["Our DFT code, r²SCAN single point with Bader charges (18 atoms, 294 k-points): 42 s on 16 vCPUs (Intel Xeon)."]}}